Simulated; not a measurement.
{"step": "acac* + N2H4* → Hacac* + NH2NH*", "abbreviations": {"Hacac": "acetylacetone (enol), C5H8O2", "acac": "acetylacetonate, C5H7O2"}, "face": "Ni(111)", "about": "Part of a network of reactions for the thermal atomic layer deposition of Ni on itself. The slab was cut from the crystal at rev-vdW-DF2's lattice (a = 3.497 Å), and is 6.1 Å thick, with its lowest 50% of atoms held. It's a magnet in rev-vdW-DF2, with up to 0.7 μB on an atom, and the learned potentials that proposed its structures take no spin. In rev-vdW-DF2's tests of this slab with Cl, CO and an adatom, a finer k-mesh than the energies' moved an energy of adsorption by up to 0.01 eV (0.8%), a wider cell (where the site was the same) by 0.007 eV (0.4%), and more held layers by 0.01 eV (0.6%), where the percentages are of those energies' mean size. r²SCAN+rVV10 makes the clean slab a stronger magnet than rev-vdW-DF2 does (0.81 μB an atom against 0.65), and can stand apart on it: counted from CH₄ and H₂, it puts a C atom 0.48 eV higher, against at most 0.13 on the pure metals without spin.", "method": "Plane-wave PAW DFT in our DFT code. rev-vdW-DF2 made the structures and vibrations, from starts that learned potentials proposed, and r²SCAN+rVV10, optB88-vdW and RPBE are single points on those structures. optB88-vdW is close kin to rev-vdW-DF2, so their agreement shows little, and RPBE has no dispersion, so it binds large fragments too weakly. A star marks what is adsorbed. Each fragment is alone in its cell on a clean face, where a film that grows is crowded and rough. Energies are electronic, with no zero-point energy unless they say so. The slab is Ni64, with its lowest 32 atoms held, in a cell of 0.85 nm² by 22.5 Å, with a dipole correction. Its k-mesh is 2×2 shifted for structures and 3×3 shifted for energies, which are extrapolated from a Gaussian smearing of 0.2 eV. Each energy had a search for lower electronic states. rev-vdW-DF2's also tested for a magnet, and the other methods have spin only where it found one. Wavenumbers are with the slab held still, so by the reduced mass the stretch of a bond to one of its atoms is too low, by up to about half where that atom is much the lighter. Reactants and products are each at their lowest found, and apart, from runs that aren't among those timed here. Atoms count as bonded within 1.22 times the sum of their covalent radii plus 0.1 Å, and hollows of different stacking aren't told apart.", "search": "The learned potential PET-MAD began 18 scans and 40 guesses with the bonds half made, and refined the lowest, which it also tried at 24 other places. Another learned potential climbed from 32 copies of the lowest tops. DFT tried 4 of the lowest paths, and a lower one may exist. Moves between sites and conformers are taken to be faster than the step. One calculator jumped between all these structures, which is the likely cause of any warning on its trajectory's energy.", "known_errors": ["Against 15 barriers of small molecules on Ru, Rh, Ir and NiAl, derived from measurements (three are those of functionals that match molecular beams, one of them RPBE), the mean absolute error was 0.41 eV (46% of the mean size) in rev-vdW-DF2, 0.50 (55%) in r²SCAN+rVV10, 0.35 (39%) in optB88-vdW and 0.16 (18%) in RPBE. On average rev-vdW-DF2 put the 7 from the gas 0.56 eV (77%) too low, the 5 splittings on the surface 0.29 eV (31%) too low and the 3 recombinations 0.28 eV (22%) too high. In rev-vdW-DF2, 29 differences between them of over 0.2 eV (0.87 on average) were 58% off, and 86% had the right sign. So rev-vdW-DF2 missed our pass mark (0.2 eV and 25%, with differences under 50% off and 85% right in sign). RPBE met it. Trends between faces are barely tested. No measured case had a halogen, a precursor or a large ligand, or was on Mo or a silicide.", "A random 162 steps were searched again on PET-MAD alone, about three times as hard and from another seed. In rev-vdW-DF2 its top was over 0.1 eV lower (about 14% of a typical barrier) in 24, and that much higher in 11. Only 10 of the lower ones were converged saddles that lead to the products, and those were at most 0.5 eV lower.", "As a test of the program alone, VASP made r²SCAN+rVV10 single points on the same structures for 1099 steps of smaller fragments without spin. Its barriers differed from our DFT code's by a mean 0.004 eV (0.6% of their mean size), and by at most 0.03."], "outcome": "The top is a saddle that was converged on DFT's forces, with a negative curvature along its mode. DFT relaxations from its two sides gave the structures before and after it. Those could stop at 0.05 eV/Å, so either may be a shelf and no true minimum.", "top_above_the_reactants_eV": {"rev-vdW-DF2": 0.46, "r²SCAN+rVV10": 0.59, "optB88-vdW": 0.42, "RPBE": 0.55, "range": "0.17 eV, 34% of their mean size (0.17 eV without RPBE)"}, "reaction_energy_eV": {"rev-vdW-DF2": -0.05, "r²SCAN+rVV10": 0.07, "optB88-vdW": -0.03, "RPBE": -0.08, "range": "0.15 eV, of values near zero (0.12 eV without RPBE)", "signs": "differ"}, "rates": {"about": "By transition-state theory, at kT/h over the highest in free energy of the top and the two sides, with no tunnelling, diffusion or count of equivalent paths. Where two fragments meet, a constant is per site, and is to be multiplied by both coverages. The adsorbate's atoms vibrate harmonically on a rigid slab, with imaginary modes and those under 50 cm⁻¹ raised to that, which understates the entropy of what is loosely bound.", "°C": [200, 300, 400], "forward": {"rev-vdW-DF2_zero_point_change_to_the_top_eV": -0.11, "rev-vdW-DF2_prefactor_over_the_top_at_300_°C_per_s": "1.8e+12", "log10_rate_constant_per_s": {"rev-vdW-DF2": [8.5, 9.2, 9.6], "r²SCAN+rVV10": [7.2, 8.1, 8.7], "optB88-vdW": [8.9, 9.5, 9.9], "RPBE": [7.5, 8.4, 8.9], "range": [1.7, 1.4, 1.2], "range_without_RPBE": [1.7, 1.4, 1.2]}}, "backward": {"rev-vdW-DF2_zero_point_change_to_the_top_eV": -0.09, "rev-vdW-DF2_prefactor_over_the_top_at_300_°C_per_s": "2.2e+12", "log10_rate_constant_per_s": {"rev-vdW-DF2": [7.9, 8.7, 9.3], "r²SCAN+rVV10": [7.8, 8.6, 9.2], "optB88-vdW": [8.5, 9.2, 9.7], "RPBE": [6.6, 7.6, 8.3], "range": [1.9, 1.6, 1.4], "range_without_RPBE": [0.7, 0.6, 0.5]}}}, "in_rev-vdW-DF2": {"apart": {"acac*": "C to 1 Ni (×2); O to 2 Ni (×2); C to 2 Ni", "N2H4*": "N to 1 Ni (×2)", "Hacac*": "C to 1 Ni (×2); O to 2 Ni; C to 2 Ni", "NH2NH*": "N to 2 Ni; N to 1 Ni"}, "along_the_path": {"before": {"eV_against_the_top_on_the_structures_mesh": -0.47, "parting_N15–H16_Å": 1.04, "forming_O6–H16_Å": 1.98, "bonded": "C to 1 Ni (×3); O to 1 Ni; O to 2 Ni; N to 1 Ni (×2)"}, "top": {"eV_against_the_top_on_the_structures_mesh": 0.0, "parting_N15–H16_Å": 1.51, "forming_O6–H16_Å": 1.1, "bonded": "C to 1 Ni (×3); O to 1 Ni; O to 2 Ni; N to 1 Ni (×2)"}, "after": {"eV_against_the_top_on_the_structures_mesh": 0.0, "parting_N15–H16_Å": 1.6, "forming_O6–H16_Å": 1.06, "bonded": "C to 1 Ni (×3); O to 1 Ni; O to 2 Ni; N to 1 Ni (×2)"}}, "at_the_top": {"bonds_to_the_slab_Å": {"C5–Ni(s)": [2.2], "O6–Ni(s)": [2.07], "C7–Ni(s)": [2.05], "C9–Ni(s)": [1.97], "O14–Ni(s)": [1.99, 2.06], "N15–Ni(s)": [1.92], "N18–Ni(s)": [2.02]}, "own_bonds_Å": {"C1–C5": 1.5, "C5–O6": 1.38, "C5–C7": 1.42, "C7–C9": 1.49, "C9–C10": 1.52, "C9–O14": 1.39, "N15–N18": 1.47}, "bader_charge_e": -0.9, "bader_charges_e": {"C1": 0.03, "C5": 0.45, "O6": -1.12, "C7": -0.11, "C9": 0.45, "C10": 0.02, "O14": -1.02, "N15": -0.72, "N18": -0.69}, "work_function_eV": {"clean": 5.33, "with_it": 3.59}, "d_band_centre_of_the_bonded_atoms_when_clean_eV": -1.46, "moment_of_the_cell_μB": {"clean": 41.45, "with_it": 40.22}, "largest_move_of_a_slab_atom_Å": 0.24, "wavenumbers_cm-1": "136i 109 115 124 148 151 184 198 214 225 232 242 298 303 346 368 386 450 474 490 503 538 569 698 730 809 813 847 925 984 990 1001 1056 1088 1101 1136 1154 1176 1216 1289 1328 1349 1389 1400 1409 1414 1418 1453 1538 1714 2880 2897 2950 2955 2999 3022 3033 3287 3320 3378", "structure_Å": "C1 0.00 0.00 2.98; H2 -0.26 -0.24 4.03; H3 0.59 -0.84 2.57; H4 0.63 0.90 2.96; C5 -1.27 0.23 2.20; O6 -2.09 -0.88 2.08; C7 -1.85 1.51 2.09; H8 -1.27 2.35 2.47; C9 -3.30 1.79 1.90; C10 -4.29 1.18 2.88; H11 -5.32 1.35 2.54; H12 -4.13 0.10 2.97; H13 -4.14 1.65 3.87; O14 -3.52 3.14 1.65; N15 -1.14 -3.27 1.95; H16 -1.62 -1.86 2.20; H17 -0.22 -3.55 2.34; N18 -1.99 -4.47 2.05; H19 -2.89 -4.19 2.47; H20 -1.55 -5.17 2.66; Ni(s) -1.03 1.19 0.24; Ni(s) -2.31 -0.94 0.03; Ni(s) -3.53 1.20 0.03; Ni(s) -4.68 3.35 0.04; Ni(s) -2.24 3.46 0.06; Ni(s) -0.98 -3.04 0.05; Ni(s) -2.26 -5.15 0.17"}}, "run_times": ["a search for a fragment's poses with the learned potential PET-MAD (78 atoms): 692 s on 16 vCPUs (AMD EPYC).", "a search for a step's saddles with the learned potential PET-MAD (84 atoms): 2,981 s on 16 vCPUs (Intel Xeon).", "rev-vdW-DF2 search for a saddle and its ends in our DFT code, with the learned potential PET-MAD choosing the steps, 2 runs (84 atoms): 750 to 1,229 s each on 16 vCPUs (AMD EPYC, Intel Xeon).", "rev-vdW-DF2 relaxation of a slab in our DFT code (64 atoms): 78 s on 16 vCPUs (AMD EPYC).", "rev-vdW-DF2 single point on a slab in our DFT code, with a search for lower electronic states, 3 runs (64 to 84 atoms): 145 to 326 s each on 16 vCPUs (AMD EPYC, Intel Xeon).", "r²SCAN+rVV10 single point on a slab in our DFT code, with a search for lower electronic states, 2 runs (64 to 84 atoms): 550 to 634 s each on 16 vCPUs (AMD EPYC, Intel Xeon).", "optB88-vdW single point on a slab in our DFT code, with a search for lower electronic states, 2 runs (64 to 84 atoms): 158 to 193 s each on 16 vCPUs (AMD EPYC).", "RPBE single point on a slab in our DFT code, with a search for lower electronic states, 2 runs (64 to 84 atoms): 131 to 316 s each on 16 vCPUs (AMD EPYC, Intel Xeon).", "searches for saddles and their ends with a learned potential, and not DFT (84 atoms): 23 s on one shared H100.", "rev-vdW-DF2 force constants of an adsorbate by finite differences in our DFT code, 4 runs (84 atoms): 895 to 2,099 s each on 16 vCPUs (AMD EPYC, Intel Xeon)."]}